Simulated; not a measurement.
{"formula": "Sm2CuAs3O", "space_group": "Pnma", "property": "band gap", "method": {"name": "HSE06, without phonons or spin–orbit coupling", "program": "our DFT code", "known_error": "In our tests HSE06 closed several narrow gaps, of up to 0.3 eV, and an optical one of 0.75 eV. A zero can also be false where the real crystal has a lower symmetry."}, "notes": ["The calculation keeps the crystal's symmetry, so it could miss a gap that needs orbitals or charges to order, or atoms to pair.", "The remaining notes are on the crystal's structure and ground state.", "Sm is calculated as trivalent, with its 4f electrons held in the core, so their moment and levels are left out. Its PAW file is pslibrary's, regenerated with an added f projector that was set by agreement with VASP."], "values": {"band_gap_eV": 0.0}, "structure": {"cell": {"a": 34.643, "b": 3.966, "c": 3.986}, "sites": [["Sm", "4c", 0.0333, 0.25, 0.2494], ["Sm", "4c", 0.3245, 0.25, 0.186], ["Cu", "4c", 0.25, 0.25, 0.685], ["As", "4c", 0.1054, 0.25, 0.751], ["As", "4c", 0.2062, 0.25, 0.1854], ["As", "4c", 0.3932, 0.25, 0.6626], ["O", "4c", 0.5, 0.25, 0.7511]], "relaxed_in": "r²SCAN", "starting_structure": "a calculated one from the Materials Project"}, "ground_state": {"method": "r²SCAN", "program": "our DFT code", "energy_above_hull_meV_per_atom": 0, "band_gap_eV": 0.0, "magnetic_order_without_4f_moments": "none"}, "run_times": {"this_property": ["Our DFT code, HSE06 single point with band energies (28 atoms, 49 k-points, bands at 9 k-points): 19 min on 32 vCPUs (AMD EPYC).", "Our DFT code, HSE06 single point (28 atoms, 49 k-points): 8.4 min on 32 vCPUs (AMD EPYC).", "Together these used 15 vCPU-hours."]}}